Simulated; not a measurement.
{"title": "SiH₄(g) + H* → SiH₃* + H₂(g), at a surface In atom on H-covered InN(0001)", "sort": "exchange with a surface group", "process": "epitaxy on InN from the vapour, or its doping, pretreatment or contamination", "equation": "SiH₄(g) + H* → SiH₃* + H₂(g)", "surface": "H-covered InN(0001): the face that ends in In. Three top atoms in four bear H. The site is a surface In atom. In the equation, * marks a group on the surface.", "molecules": ["silane"], "series": [{"series": "exchange with a surface group, as the crystal changes (reaction: SiH₄(g) + H* → SiH₃* + H₂(g); face: (0001); cover of the other sites: H)", "what_changes": "the crystal", "here": "InN, at a surface In atom, with one top atom in four uncovered"}, {"series": "exchange with a surface group, as the reaction changes (crystal: InN; face: (0001); cover of the other sites: H; at a surface In atom, with one top atom in four uncovered)", "what_changes": "the reaction", "here": "SiH₄(g) + H* → SiH₃* + H₂(g)"}, {"series": "exchange with a surface group, as the face changes (reaction: SiH₄(g) + H* → SiH₃* + H₂(g); crystal: InN; cover of the other sites: H)", "what_changes": "the face", "here": "(0001), at a surface In atom, with one top atom in four uncovered"}], "method": {"slab": "The slab has 8 atomic layers, and was built at the bulk's r²SCAN+rVV10 lattice constants. Its lowest two layers are held, as is the underside's ending of H on three dangling bonds in four and BF₃ on the fourth. The top's reconstruction and cover were chosen, and weren't tested against others. For this record DFT relaxed all but the 45 held atoms of the slab's 126 (In₄₈B₃N₄₈H₁₈F₉), in a periodic cell of 12.25 by 12.25 Å at 120° (1.30 nm²) that is 27.5 Å high.", "dft": "Plane-wave PAW DFT in our DFT code, with a cutoff of 570 eV (around which the plane waves fade out), a 2×2 mesh of k-points shifted from Γ by 0.5 and 0.5 of a step, Gaussian smearing of 0.02 eV and a dipole correction. Each gas is one molecule in a box, at the same cutoff. Structures were converged on r²SCAN+rVV10's own forces, to 0.03 eV/Å unless a doubt says otherwise, by our optimiser, in which a learned potential only chooses the next point. Each energy is then a single point with a search for lower electronic states, magnetic ones included. The values in HSE06-D3(BJ), rev-vdW-DF2, RPBE and ωB97M-V are such single points on r²SCAN+rVV10's structures, and not those methods' own minima or saddles. RPBE has no dispersion term, so can put a state that dispersion binds, as it does a large adsorbed molecule, far too high.", "search": "Paths were searched with the potential PET-MAD (PET-MAD-S 1.6, learned from r²SCAN without spin), with D3(BJ) added. From 2 choices of reacting atoms it relaxed 110 poses with the bonds half made, tried to climb from 18 of them to saddles, and drove the bonds from 10 other starts, and found 19 paths, repeats included. The choices were of these sorts: the molecule's H atom bonds to the surface group's H atom, and the rest of the molecule stays on the surface; the molecule's Si atom gives one of its own H atoms to the leaving group, and takes the surface's. 4 of the lowest paths were then tried in DFT. The record gives one that runs downhill from the gas if there is one, and otherwise the lowest, preferring those without side reactions. Each saddle has a negative curvature in DFT, and was followed down on both sides. A lower path, or another reaction altogether, may exist. Any barrier between the gas and the path's start wasn't searched for in DFT.", "zero_point_terms": "They are harmonic, from the vibrations of 10 atoms at and around the reacting bonds, with all the others held. Each is for r²SCAN+rVV10's own states, and needn't suit a method whose value is between others.", "warnings": "The optimiser's points go through the program's interface for dynamics, which can warn of a trajectory's energy whenever the search jumps to an unrelated structure. A real change of electronic state at a given structure shows against its single point, and is then listed as a doubt."}, "known_errors": ["This sort of step hasn't been checked against measurements. Where 17 of our saddles' energies from the gas were set against experiments, mostly for small molecules on silicon and metals, r²SCAN+rVV10 was off by 0.38 eV on average (70% of their mean size), and too low in 16. On the same structures the error was 0.30 eV (55%) in rev-vdW-DF2, 0.28 eV (51%) in RPBE.", "In 94 random steps of this kind, a second search with two to four times the tries found a path more than 0.1 eV lower, or one with no barrier, in 6, where barriers averaged 1.0 eV. Six slower ones hadn't ended, and neither search can find a mechanism that wasn't among its routes.", "On our structures, mostly of non-metals, VASP's single points repeated 133 of r²SCAN+rVV10's barriers to 0.008 eV on average (1% of their mean size), and 159 reaction energies to 0.012 eV (1%). A finer k-mesh moved such values by under 0.01 eV on average (under 1%), and by 0.17 eV at most.", "Energies are electronic ones, extrapolated to no smearing, with no zero-point, thermal or entropy terms and no spin–orbit coupling. They hold for this slab and coverage, and the slab's size wasn't varied for this case."], "doubts": ["Some of these results are doubtful; see the notes after them."], "reacting_bonds": {"site_and_mechanism": "the molecule's Si atom gives one of its own H atoms to the leaving group, and takes the surface's", "bonds_to_form": ["Si127–In6", "Si127–H125", "H129–H128"], "bonds_to_break": ["Si127–H128", "Si127–H129", "In6–H125"]}, "outcome": "Two saddles were found on the path.", "values": [{"quantity": "barrier, for a part of the step", "definition": "The energy of saddle 2 less that of the path's start. It's the path's largest rise from a minimum to a later saddle.", "eV": {"r²SCAN+rVV10": 0.89, "HSE06-D3(BJ)": 0.96, "rev-vdW-DF2": 0.89, "RPBE": 1.01, "ωB97M-V": 1.3}, "agreement": "The slab's 4 methods with dispersion span 0.41 eV, or 46% of r²SCAN+rVV10's value.", "zero_point_term_to_add_eV": {"r²SCAN+rVV10": -0.06}}, {"quantity": "saddle's energy from the gas, for a part of the step", "definition": "The energy of saddle 2 less that of the reactants apart. It's negative where the saddle lies below the gas's level.", "eV": {"r²SCAN+rVV10": 0.39, "HSE06-D3(BJ)": 0.36, "rev-vdW-DF2": 0.45, "RPBE": 0.98, "ωB97M-V": 0.75}, "agreement": "The slab's 4 methods with dispersion agree on the sign, and span 0.39 eV, or 100% of r²SCAN+rVV10's value. RPBE, without dispersion, has the same sign as r²SCAN+rVV10.", "zero_point_term_to_add_eV": {"r²SCAN+rVV10": -0.04}}, {"quantity": "reverse barrier, for a part of the step", "definition": "The energy of saddle 2 less that of the path's end. It's the largest such rise on the way back from the path's end.", "eV": {"r²SCAN+rVV10": 0.93, "HSE06-D3(BJ)": 1.03, "rev-vdW-DF2": 0.95, "RPBE": 1.07, "ωB97M-V": 1.29}, "agreement": "The slab's 4 methods with dispersion span 0.36 eV, or 39% of r²SCAN+rVV10's value.", "zero_point_term_to_add_eV": {"r²SCAN+rVV10": -0.03}}, {"quantity": "adsorption energy", "definition": "The energy of the path's start less that of the reactants apart. It's negative where the gas binds, before it reacts. Only places near the reacting sites were searched.", "eV": {"r²SCAN+rVV10": -0.5, "HSE06-D3(BJ)": -0.6, "rev-vdW-DF2": -0.44, "RPBE": -0.03, "ωB97M-V": -0.55}, "agreement": "The slab's 4 methods with dispersion agree on the sign, and span 0.16 eV, or 32% of r²SCAN+rVV10's value.", "zero_point_term_to_add_eV": {"r²SCAN+rVV10": 0.02}}, {"quantity": "reaction energy", "definition": "The energy of the products apart less that of the reactants apart. It's negative where the step releases energy. The surface after was relaxed from this path's end, and may not be in its lowest form.", "eV": {"r²SCAN+rVV10": -0.36, "HSE06-D3(BJ)": -0.46, "rev-vdW-DF2": -0.38, "RPBE": -0.13, "ωB97M-V": -0.32}, "agreement": "The slab's 4 methods with dispersion agree on the sign, and span 0.14 eV, or 39% of r²SCAN+rVV10's value. RPBE, without dispersion, has the same sign as r²SCAN+rVV10.", "zero_point_term_to_add_eV": {"r²SCAN+rVV10": -0.07}}, {"quantity": "reaction energy before anything leaves", "definition": "The energy of the path's end less that of the reactants apart.", "eV": {"r²SCAN+rVV10": -0.54, "HSE06-D3(BJ)": -0.66, "rev-vdW-DF2": -0.5, "RPBE": -0.09, "ωB97M-V": -0.54}, "agreement": "The slab's 4 methods with dispersion agree on the sign, and span 0.16 eV, or 30% of r²SCAN+rVV10's value. RPBE, without dispersion, has the same sign as r²SCAN+rVV10.", "zero_point_term_to_add_eV": {"r²SCAN+rVV10": -0.01}}, {"quantity": "desorption energy of what leaves", "definition": "The energy of the products apart less that of the path's end. It includes the surface's relaxation afterwards, and no barrier to it was searched for.", "eV": {"r²SCAN+rVV10": 0.18, "HSE06-D3(BJ)": 0.2, "rev-vdW-DF2": 0.13, "RPBE": -0.04, "ωB97M-V": 0.22}, "agreement": "The slab's 4 methods with dispersion agree on the sign, and span 0.09 eV, or 50% of r²SCAN+rVV10's value. RPBE, without dispersion, has the opposite sign to r²SCAN+rVV10.", "zero_point_term_to_add_eV": {"r²SCAN+rVV10": -0.06}}], "notes": ["Where two minima follow each other on the path, the saddle between them wasn't located. They can differ in conformation or in bonding.", "No rate is given, since the barrier or the vibrations that were calculated don't support one."], "states": {"about": "All of these are r²SCAN+rVV10's, unless a key names another method. An atom's number is its place in the cell, and a bonded neighbour is any atom within about 1.3 times the sum of the covalent radii, which at a saddle can be a mere contact. Energies count from the surface before the step, with any arriving gas far away. An imaginary wavenumber is from DFT's curvature along a direction that the optimiser's model gave, so its size is a lower limit. Stiff vibrations are the harmonic ones above 1300 cm⁻¹, of the atoms around the reacting bonds alone. A slab's gap and edges are those of the whole thin slab at its k-points, surface states and underside included, so they aren't the material's own. Those points omit Γ, so they can overstate even the slab's gap, and serve only to compare states. Where a molecule has no bound empty level, its LUMO is a state of its box. The dipole is the whole cell's, and is positive where its positive end is on top.", "in_order": [{"state": "the surface before the step", "is": "a minimum", "lengths_Å": {"In6–H125": 1.73}, "stiff_vibrations_per_cm": [1778], "bonded_neighbours_Å": {"In6": "H125 1.73, N17 2.18, N16 2.20, N20 2.20", "H125": "In6 1.73"}, "bader_charges_e": {"In6": 1.39, "H125": -0.34}, "gap_eV": {"r²SCAN+rVV10": 1.37, "HSE06-D3(BJ)": 1.99}, "band_edges_from_the_vacuum_eV": {"r²SCAN+rVV10": {"highest_filled": -6.63, "lowest_empty": -5.27}, "HSE06-D3(BJ)": {"highest_filled": -7.07, "lowest_empty": -5.08}}, "dipole_e_Å": 0.76}, {"state": "the arriving gas", "is": "a molecule of SiH₄", "lengths_Å": {"H129–H128": 2.42, "Si127–H128": 1.48, "Si127–H129": 1.48}, "stiff_vibrations_per_cm": [2237, 2242, 2242, 2243], "bonded_neighbours_Å": {"Si127": "H130 1.48, H129 1.48, H128 1.48, H131 1.48", "H128": "Si127 1.48", "H129": "Si127 1.48"}, "bader_charges_e": {"Si127": 2.77, "H128": -0.69, "H129": -0.69}, "homo_lumo_gap_eV": {"r²SCAN+rVV10": 8.8, "HSE06-D3(BJ)": 9.0}}, {"state": "the path's start", "is": "a minimum", "energy_eV": -0.5, "lengths_Å": {"Si127–In6": 4.79, "Si127–H125": 3.8, "H129–H128": 2.39, "Si127–H128": 1.52, "Si127–H129": 1.48, "In6–H125": 1.74}, "stiff_vibrations_per_cm": [1753, 2090, 2258, 2282, 2285], "bonded_neighbours_Å": {"In6": "H125 1.74, N17 2.18, N16 2.20, N20 2.20", "H125": "In6 1.74", "Si127": "H131 1.48, H129 1.48, H130 1.48, H128 1.52", "H128": "Si127 1.52, In1 2.12", "H129": "Si127 1.48"}, "bader_charges_e": {"In6": 1.4, "H125": -0.35, "Si127": 2.76, "H128": -0.69, "H129": -0.67, "sum over the atoms from the gas": 0.06}, "gap_eV": {"r²SCAN+rVV10": 1.37, "HSE06-D3(BJ)": 1.99}, "dipole_e_Å": 1.1, "other_bonds_since_the_reactants": "In1–H128 formed"}, {"state": "saddle 1", "is": "a saddle", "energy_eV": 0.17, "lengths_Å": {"Si127–In6": 3.57, "Si127–H125": 1.73, "H129–H128": 2.39, "Si127–H128": 1.74, "Si127–H129": 1.48, "In6–H125": 1.89}, "angles_deg": {"H128–Si127–In6": 67, "H129–Si127–In6": 100, "H125–In6–Si127": 9, "H128–Si127–H125": 77, "H129–Si127–H125": 97, "In6–H125–Si127": 160, "Si127–H128–H129": 38, "Si127–H129–H128": 47}, "imaginary_wavenumber_per_cm": 381, "stiff_vibrations_per_cm": [1432, 1666, 2153, 2180, 2245], "bonded_neighbours_Å": {"In6": "H125 1.89, N16 2.14, N17 2.15, N20 2.16", "H125": "Si127 1.73, In6 1.89", "Si127": "H129 1.48, H131 1.49, H130 1.49, H125 1.73, H128 1.74", "H128": "Si127 1.74, In1 1.89", "H129": "Si127 1.48"}, "bader_charges_e": {"In6": 1.47, "H125": -0.54, "Si127": 2.69, "H128": -0.53, "H129": -0.67}, "gap_eV": {"r²SCAN+rVV10": 1.34, "HSE06-D3(BJ)": 1.97}, "dipole_e_Å": 0.85, "other_bonds_since_the_reactants": "In1–H128 formed"}, {"state": "intermediate 1", "is": "a minimum", "energy_eV": -0.47, "lengths_Å": {"Si127–In6": 3.5, "Si127–H125": 1.51, "H129–H128": 4.89, "Si127–H128": 4.65, "Si127–H129": 1.47, "In6–H125": 2.21}, "other_bonds_since_the_reactants": "In1–H128 formed"}, {"state": "intermediate 2", "is": "a minimum", "energy_eV": -0.47, "lengths_Å": {"Si127–In6": 3.51, "Si127–H125": 1.49, "H129–H128": 3.49, "Si127–H128": 4.66, "Si127–H129": 1.51, "In6–H125": 3.6}, "other_bonds_since_the_reactants": "In1–H128 and In6–H129 formed"}, {"state": "saddle 2", "is": "a saddle", "energy_eV": 0.39, "lengths_Å": {"Si127–In6": 2.84, "Si127–H125": 1.5, "H129–H128": 1.07, "Si127–H128": 2.78, "Si127–H129": 1.78, "In6–H125": 2.87}, "angles_deg": {"H128–Si127–In6": 68, "H129–Si127–In6": 58, "H125–In6–Si127": 31, "H128–Si127–H125": 144, "H129–Si127–H125": 134, "In6–H125–Si127": 73, "Si127–H128–H129": 17, "Si127–H129–H128": 153}, "imaginary_wavenumber_per_cm": 840, "stiff_vibrations_per_cm": [1303, 2104, 2244, 2261], "bonded_neighbours_Å": {"In6": "N16 2.13, N17 2.14, N20 2.16, Si127 2.84", "H125": "Si127 1.50", "Si127": "H131 1.48, H130 1.48, H125 1.50, H129 1.78, In6 2.84", "H128": "In1 1.91", "H129": "Si127 1.78"}, "bader_charges_e": {"In6": 1.4, "H125": -0.68, "Si127": 2.15, "H128": -0.28, "H129": -0.16}, "gap_eV": {"r²SCAN+rVV10": 1.35, "HSE06-D3(BJ)": 1.97}, "dipole_e_Å": 0.96, "other_bonds_since_the_reactants": "In1–H128 formed"}, {"state": "the path's end", "is": "a minimum", "energy_eV": -0.54, "lengths_Å": {"Si127–In6": 2.59, "Si127–H125": 1.49, "H129–H128": 0.75, "Si127–H128": 4.57, "Si127–H129": 3.82, "In6–H125": 3.32}, "stiff_vibrations_per_cm": [2156, 2212, 2223, 4279], "bonded_neighbours_Å": {"In6": "N17 2.19, N16 2.20, N20 2.21, Si127 2.59", "H125": "Si127 1.49", "Si127": "H130 1.48, H131 1.48, H125 1.49, In6 2.59", "H128": "H129 0.75", "H129": "H128 0.75"}, "bader_charges_e": {"In6": 1.17, "H125": -0.69, "Si127": 1.95, "H128": 0.02, "H129": -0.01}, "gap_eV": {"r²SCAN+rVV10": 1.38, "HSE06-D3(BJ)": 2.0}, "dipole_e_Å": 0.89}, {"state": "the surface after the step", "is": "a minimum", "lengths_Å": {"Si127–In6": 2.59, "Si127–H125": 1.49, "In6–H125": 3.31}, "stiff_vibrations_per_cm": [2153, 2217, 2228], "bonded_neighbours_Å": {"In6": "N17 2.19, N16 2.20, N20 2.22, Si127 2.59", "H125": "Si127 1.49", "Si127": "H130 1.48, H131 1.48, H125 1.49, In6 2.59"}, "bader_charges_e": {"In6": 1.16, "H125": -0.69, "Si127": 1.96}, "gap_eV": {"r²SCAN+rVV10": 1.38, "HSE06-D3(BJ)": 1.99}, "band_edges_from_the_vacuum_eV": {"r²SCAN+rVV10": {"highest_filled": -6.54, "lowest_empty": -5.17}, "HSE06-D3(BJ)": {"highest_filled": -6.99, "lowest_empty": -5.0}}, "dipole_e_Å": 0.84}, {"state": "the leaving gas", "is": "a molecule of H₂", "lengths_Å": {"H129–H128": 0.74}, "stiff_vibrations_per_cm": [4431], "bonded_neighbours_Å": {"H128": "H129 0.74", "H129": "H128 0.74"}, "bader_charges_e": {"H128": 0.0, "H129": 0.0}, "homo_lumo_gap_eV": {"r²SCAN+rVV10": 10.91, "HSE06-D3(BJ)": 11.49}}]}, "structures": {"about": "Positions in Å of the reacting groups and the atoms that hold them, with the vacuum along +z. The slab is periodic in its plane, so two bonded atoms may be printed a cell apart. The minima and saddles are r²SCAN+rVV10's.", "the path's start": "In1 4.08 0.00 16.97; In6 4.06 3.53 17.40; N16 5.12 1.80 16.55; N17 2.04 3.54 16.57; N20 5.12 5.27 16.57; H125 4.10 3.48 19.13; Si127 4.23 -0.02 20.60; H128 4.20 0.07 19.09; H129 5.58 0.41 21.02; H130 3.17 0.89 21.07; H131 3.95 -1.43 20.93", "saddle 1": "In1 4.08 0.03 17.20; In6 4.07 3.47 17.18; N16 5.16 1.76 16.49; N17 2.02 3.54 16.54; N20 5.12 5.27 16.60; H125 3.91 2.85 18.96; Si127 3.67 1.77 20.30; H128 3.92 0.68 18.96; H129 5.08 1.76 20.75; H130 2.95 2.94 20.88; H131 2.91 0.62 20.86", "saddle 2": "In1 4.08 0.03 17.22; In6 4.09 3.48 17.17; N16 5.15 1.77 16.48; N17 2.03 3.53 16.57; N20 5.13 5.28 16.57; H125 4.01 4.91 19.66; Si127 4.01 3.44 20.00; H128 4.00 0.88 18.93; H129 4.00 1.95 19.04; H130 5.23 3.17 20.79; H131 2.77 3.17 20.76", "the path's end": "In1 4.08 0.00 16.92; In6 4.06 3.55 17.42; N16 5.11 1.81 16.58; N17 2.04 3.53 16.57; N20 5.13 5.27 16.54; H125 4.06 5.48 20.12; Si127 4.07 4.00 19.97; H128 4.15 -0.54 19.51; H129 4.11 0.21 19.55; H130 5.29 3.48 20.65; H131 2.86 3.46 20.65"}, "notes_on_the_results": {"doubts": ["In6–H125 parted between intermediate 1 and intermediate 2, where no saddle was located, so the saddles given are those of other parts of the step."]}, "run_times": ["relaxations with the learned potential PET-MAD and D3(BJ) (126 atoms): 32 s on 8 vCPUs (Intel Xeon).", "search for the step's paths with the learned potential PET-MAD and D3(BJ) (131 atoms): 4,374 s on 16 vCPUs (AMD EPYC).", "r²SCAN+rVV10 relaxation in our DFT code, with the learned potential PET-MAD choosing the steps, 3 runs (126 to 131 atoms): 130 to 196 s each on 16 vCPUs (AMD EPYC, AMD EPYC 9755, Intel Xeon).", "r²SCAN+rVV10 single point in our DFT code, with a search for lower electronic states, 9 runs (126 to 131 atoms): 155 to 704 s each on 16 vCPUs (AMD EPYC, Intel Xeon).", "r²SCAN+rVV10 relaxation of a molecule in our DFT code, with the learned potential PET-MAD choosing the steps, 2 runs (2 to 5 atoms): 18 to 28 s each on 8 vCPUs (AMD EPYC, Intel Xeon).", "r²SCAN+rVV10 single point of a molecule in our DFT code, with a search for lower electronic states, 2 runs (2 to 5 atoms): 20 to 23 s each on 8 vCPUs (AMD EPYC, AMD EPYC 9755).", "r²SCAN+rVV10 search for saddles and their ends in our DFT code, with the learned potential PET-MAD choosing the steps (131 atoms): 7,803 s on 16 vCPUs (Intel Xeon).", "rev-vdW-DF2 single point of a molecule in our DFT code, with a search for lower electronic states, 2 runs (2 to 5 atoms): 17 to 18 s each on 8 vCPUs (AMD EPYC, Intel Xeon).", "RPBE single point of a molecule in our DFT code, with a search for lower electronic states, 2 runs (2 to 5 atoms): 9 to 10 s each on 8 vCPUs (AMD EPYC, Intel Xeon).", "HSE06-D3(BJ) single point of a molecule in our DFT code, with a search for lower electronic states, 2 runs (2 to 5 atoms): 17 to 21 s each on 8 vCPUs (AMD EPYC, Intel Xeon).", "ωB97M-V single point of a molecule in our DFT code, with a search for lower electronic states, 2 runs (2 to 5 atoms): 48 to 58 s each on 8 vCPUs (AMD EPYC, AMD EPYC 9755).", "rev-vdW-DF2 single point in our DFT code, with a search for lower electronic states (126 atoms): 184 s on 16 vCPUs (Intel Xeon).", "RPBE single point in our DFT code, with a search for lower electronic states (126 atoms): 194 s on 16 vCPUs (Intel Xeon).", "HSE06-D3(BJ) single point in our DFT code, with a search for lower electronic states (126 atoms): 1,958 s on 16 vCPUs (Intel Xeon).", "ωB97M-V single point in our DFT code, with a search for lower electronic states (126 atoms): 76 s on one H100.", "rev-vdW-DF2 single points on 5 structures in our DFT code, with a search for lower electronic states (131 atoms): 693 s on 16 vCPUs (AMD EPYC).", "RPBE single points on 5 structures in our DFT code, with a search for lower electronic states (131 atoms): 662 s on 16 vCPUs (AMD EPYC).", "HSE06-D3(BJ) single points on 5 structures in our DFT code, with a search for lower electronic states (131 atoms): 148 s on one H100.", "ωB97M-V single points on 5 structures in our DFT code, with a search for lower electronic states (131 atoms): 412 s on one H100.", "r²SCAN+rVV10 force constants by finite differences in our DFT code, 6 runs (126 to 131 atoms): 609 to 3,072 s each on 16 vCPUs (AMD EPYC, Intel Xeon, Intel Xeon 6975P-C, Intel Xeon Platinum 8488C).", "r²SCAN+rVV10 force constants by finite differences in our DFT code, 2 runs (2 to 5 atoms): 39 to 80 s each on 8 vCPUs (AMD EPYC, Intel Xeon)."]}